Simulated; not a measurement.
{"formula": "ScAl3", "space_group": "Pm-3m", "property": "relaxed structure and ground state", "method": {"name": "optB88-vdW", "program": "VASP 6.6.1", "in_general": "The crystal is relaxed with density functional theory in VASP, a plane-wave PAW code, using optB88-vdW, a nonlocal van der Waals functional, with spin. DFT starts from a learned potential's guess (PET-MAD or PET-OMat) where that lies near the starting structure, and from the starting structure too where the guess goes far. A few collinear magnetic orders are tried wherever a moment survives, and the relaxation keeps the starting symmetry unless such an order lowers it. All this is at 0 K, for perfectly ordered crystals, without zero-point energy, spin–orbit coupling or a Hubbard U. VASP gives the energies, forces and stresses, and our own optimiser moves the atoms and the cell, with the stress corrected for the finite cutoff."}, "values": {"volume_Å3_per_atom": 17.26, "density_g_per_cm3": 3.03, "formation_energy_eV_per_atom": -0.486, "band_gap_eV": 0.0, "magnetic_order": "none"}, "structure": {"cell": {"a": 4.102}, "sites": [["Sc", "1a", 0, 0, 0], ["Al", "3c", 0, 0.5, 0.5]], "relaxed_in": "optB88-vdW", "starting_structure": "a calculated one from the Materials Project", "before_relaxation": {"space_group": "Pm-3m", "cell": {"a": 4.088}, "sites": [["Sc", "1a", 0, 0, 0], ["Al", "3c", 0, 0.5, 0.5]]}}, "notes_on_the_results": {"notes": ["Relaxed ScAl₃: space group Pm-3m, 4 atoms in the primitive cell, 17.26 Å³ per atom, 3.03 g/cm³", "Neighbours: Sc has 12 Al at 2.90 Å [cuboctahedron]. Al has 4 Sc at 2.90 Å and 8 Al at 2.90 Å [cuboctahedron].", "Formation energy: −0.486 eV per atom, from hcp Sc (space group P6_3/mmc) and fcc Al (space group Fm-3m).", "Magnetism: no moments survive from a start with parallel spins.", "Band gap (optB88-vdW): none, so it is a metal. The density of states at the Fermi level, averaged over about 0.1 eV, is 0.34 per eV per atom."]}, "run_times": {"this_calculation": ["VASP, optB88-vdW single point (4 atoms, 5×5×5 k-mesh, spin-polarised, light settings): 14 s on 16 vCPUs (Intel Xeon).", "The learned potential PET-OMat, finite-difference Hessian to precondition DFT's relaxation, 2 runs (4 atoms): 11 to 13 s each on 4 vCPUs (AMD EPYC).", "VASP, optB88-vdW relaxation, 2 runs (4 atoms, 3 steps): 33 s (7×7×7 k-mesh) and 51 s (1,458 k-points) on 16 vCPUs.", "VASP, optB88-vdW single point with band energies (4 atoms, 686 k-points, bands at 78 k-points): 31 s on 16 vCPUs (Intel Xeon).", "Together these used 36 vCPU-minutes."]}}